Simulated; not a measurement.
{"property": "adsorption energy", "adsorbate": "BF3", "adsorbate_name": "boron trifluoride", "adsorbate_formula": "BF3", "surface": "a free monolayer of MoS₂", "series": ["Adsorption of compounds of B on a free monolayer of MoS₂, changing the ligands", "Adsorption of the compounds MF3 on a free monolayer of MoS₂, changing the central atom M", "Adsorption of BF3 on layered materials, changing the material"], "definition": "The energy of the slab with one adsorbate, less those of the relaxed clean slab and the free adsorbate, so that a negative one means binding. It has no zero-point, thermal or spin–orbit term.", "method": "Plane-wave PAW DFT, with a dipole correction and Gaussian smearing of 0.01 eV, extrapolated to none. r²SCAN+rVV10 relaxed the slabs at a cutoff of 570 eV with a shifted 2×2 mesh. rev-vdW-DF2, RPBE-D3, HSE06-D3 and ωB97M-V are self-consistent single points on those structures, at 510 eV (570 for ωB97M-V). D3 is the dftd3 library's, with zero damping for RPBE and Becke–Johnson damping for HSE06. The free adsorbate is in a box, at Γ. The DFT code's cutoffs are the middle of a smooth edge, and its single points have its search for lower electronic states. The slab's runs have no spin, and that with the adsorbate was tested for a magnetic state.", "slab": "The sheet has the bulk crystal's lattice, and one atom is held so that it can't drift. Its cell has 32 S and 16 Mo, and one adsorbate on one side, which is 0.72 per nm².", "search": "The learned potential PET-MAD with D3 and another learned potential proposed poses from 208 starts and 48 further moves. DFT took a few steps in 10 trials, and went on to relax 4. The search was for the whole molecule, and didn't look for its reactions, whose products may lie much lower. Starts were put in contact, so a barrier may lie between the gas and a structure here.", "known_errors": "Against 9 measured energies of hydrocarbons, N₂ and CO on graphite or graphene, r²SCAN+rVV10 passed our check. It missed them by 0.01 eV on average (3% of their mean), and changes between like cases by 0.02 eV (7%). The other methods' errors in the energies were 6% in rev-vdW-DF2 and 6% in RPBE-D3. None of those adsorbates had B or F, so this case counts as unchecked. In 76 adsorptions of molecules on silicon and, less often, its oxide and nitride, mostly weak ones, the mean differences from our values corrected to CCSD(T) were 8% (0.05 eV) for r²SCAN+rVV10, 10% for rev-vdW-DF2, 12% for ωB97M-V, 15% for RPBE-D3 and 17% for HSE06-D3. In 70 random cases, two searches that were at least as thorough as this one differed by over 0.05 eV in five (by up to 1.2 eV, or about 50%), and in a sixth only one of them found a minimum with the molecule whole. So a lower structure is missed in a few per cent or more. In 25 cases, 1.3 to 2 times the area moved the energy by 0.02 eV on average (1%), and 0.19 at most. In 27 cases on nine crystalline faces, a slab half as thick again moved it by 0.01 eV on average (1%) and 0.08 at most, but on rutile TiO₂(110) the thickness moved it by up to 0.3 eV (12%).", "adsorption_energy_eV": {"r²SCAN+rVV10": -0.26, "rev-vdW-DF2": -0.21, "RPBE-D3": -0.19, "HSE06-D3": -0.26, "ωB97M-V": -0.26}, "agreement": "The 5 functionals agree on the sign. They span 0.07 eV, or 27% of r²SCAN+rVV10's value.", "in_r²SCAN+rVV10": {"geometry": {"about": "A bond here is a distance within 0.4 Å of the sum of two covalent radii, or 0.3 Å with H.", "binding": "No atom of it is within bonding distance of the surface, and it has no ordinary hydrogen bond.", "pair_that_comes_nearest_to_a_bond_ang": {"adsorbate B to surface S": 2.91}, "height_of_its_lowest_B_over_the_outermost_S_ang": 2.89, "its_most_changed_bonds_free_and_adsorbed_ang": {"B–F": [[1.311, 1.315], [1.311, 1.315], [1.311, 1.315]]}, "largest_move_in_the_slab_but_for_H_ang": {"S": 0.02}, "shortest_distance_to_its_periodic_images_ang": 10.42}, "parts_of_the_energy_eV": {"straining_the_slab": 0.0, "straining_the_adsorbate": 0.01, "joining_the_two_in_those_shapes": -0.27}, "rVV10's_term_within_the_whole_eV": -0.15, "bader_charges_e": {"net_on_the_adsorbate's_atoms": -0.04}, "dipole_of_the_free_adsorbate_debye": 0.0, "shift_of_the_vacuum_level_on_adsorption_eV": 0.07, "vibrations": {"about": "Harmonic and unscaled. The slab is fixed. Modes against the surface are rough, and those under 100 cm⁻¹ aren't listed.", "free_per_cm": [1465, 1461, 886, 684, 477, 476], "adsorbed_per_cm": [1437, 1437, 873, 624, 471, 471], "change_of_zero_point_energy_on_adsorption_eV": 0.01}, "structure": {"about": "In Å, from the slab's nearest atom, with z along the outward normal.", "cell_ang": [[12.693, 0.0, 0.0], [-6.346, 10.992, 0.0], [0.0, 0.0, 20.0]], "adsorbate": ["B 0.00 0.00 2.91", "F 0.03 -1.31 2.95", "F -1.15 0.63 2.95", "F 1.12 0.68 2.95"], "nearest_atoms_of_the_slab": ["S 0.00 0.00 0.00", "S -3.17 0.00 0.02", "S 1.59 2.75 0.02", "S 1.59 -2.75 0.02", "S -1.59 2.75 0.02", "S -1.59 -2.75 0.02", "S 3.17 0.00 0.02", "Mo -1.59 0.92 -1.54", "Mo 0.00 -1.84 -1.54", "Mo 1.59 0.92 -1.54"]}}, "orbital_levels_from_the_vacuum_eV": {"about": "A thin slab's edges differ from a thick crystal's, and may be those of either face. An empty level within 1.2 eV of the vacuum is left out.", "r²SCAN+rVV10": {"clean_slab_over_the_whole_zone": {"highest_filled": -6.16, "lowest_empty": -4.4}, "free_adsorbate": {"highest_filled": -10.54}, "clean_slab_on_the_mesh": {"highest_filled": -6.19, "lowest_empty": -4.34}, "with_the_adsorbate_on_the_mesh": {"highest_filled": -6.26, "lowest_empty": -4.41, "shares_of_those_on_the_adsorbate": [0.0, 0.0]}}, "HSE06": {"clean_slab_over_the_whole_zone": {"highest_filled": -6.38, "lowest_empty": -4.23}, "free_adsorbate": {"highest_filled": -11.84}, "clean_slab_on_the_mesh": {"highest_filled": -6.44, "lowest_empty": -4.16}, "with_the_adsorbate_on_the_mesh": {"highest_filled": -6.52, "lowest_empty": -4.24, "shares_of_those_on_the_adsorbate": [0.0, 0.0]}}}, "runs_below": "They are those on the slab with its adsorbate, and any that ran out of memory. The references' had like inputs, and are left out with their warnings. The first steps were stopped after six on purpose, which the DFT code can call a failure.", "run_times": ["relaxations with a learned potential, and not DFT (52 atoms): 21 s on one shared H100.", "search for poses with the learned potential PET-MAD-S 1.6.0 and D3 (52 atoms): 942 s on 16 vCPUs (AMD EPYC).", "r²SCAN+rVV10 first steps from several poses in the DFT code, 3 runs (52 atoms): 154 to 452 s each on 8 vCPUs (AMD EPYC).", "r²SCAN+rVV10 relaxation, 3 runs (52 atoms): 77 to 118 s each on 8 vCPUs (AMD EPYC).", "r²SCAN+rVV10 forces at displaced structures, for vibrations, in the DFT code (52 atoms): 849 s on 8 vCPUs (AMD EPYC).", "r²SCAN+rVV10 single point, 2 runs (52 atoms): 496 to 642 s each on 8 vCPUs (AMD EPYC).", "rev-vdW-DF2 and RPBE single points (52 atoms): 76 s on 8 vCPUs (AMD EPYC).", "HSE06 single point (52 atoms): 22 s on one H200.", "ωB97M-V single point (52 atoms): 34 s on one H200."]}